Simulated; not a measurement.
{"formula": "Pd4Au3Al2", "space_group": "C2/m", "property": "Mössbauer parameters", "of": {"nucleus": "197Au"}, "method": {"name": "r²SCAN", "program": "dft", "known_error": "Those of linear gold(I) were 11 to 38% too small, and those of square-planar gold(III) up to 1.9 mm/s off, most of all where the measured one is near zero."}, "notes": ["Spin–orbit coupling is left out, which can move the gradients at and beside Au. In our tests it moved some heavy elements' by next to nothing, and Bi's in Bi₂Se₃ by over half.", "Where the asymmetry is near 1, the signs and Vzz's axis say little."], "structure": {"cell": {"a": 8.687, "b": 3.819, "c": 8.659, "beta": 102.21}, "sites": [["Pd", "4i", 0.0162, 0, 0.3162], ["Pd", "4i", 0.3202, 0, 0.1175], ["Au", "2a", 0, 0, 0], ["Au", "4i", 0.3404, 0, 0.4433], ["Al", "4i", 0.3264, 0, 0.7808]], "relaxed_in": "r²SCAN", "starting_structure": "a calculated one from the Alexandria database"}, "values": {"sites": {"Au1": {"isomer_shift_mm_per_s": null, "quadrupole_splitting_mm_per_s": 1.74, "Vzz_1e21_V_per_m2": 16.2, "asymmetry": 0.28, "Vzz_axis": "along b"}, "Au2": {"isomer_shift_mm_per_s": null, "quadrupole_splitting_mm_per_s": 0.77, "Vzz_1e21_V_per_m2": 6.28, "asymmetry": 0.98}}}, "ground_state": {"method": "r²SCAN", "program": "dft", "energy_above_hull_meV_per_atom": 86, "magnetic_order": "none"}, "notes_on_the_results": {"notes": ["The parameters are for atoms at rest. Velocities are for the γ ray of 77.3 keV. The splitting has the sign of eQVzz, for the ground level's tabulated quadrupole moment Q of +547 mb (Stone, IAEA, INDC(NDS)-0833, 2021). A site's number counts its element's sites in the structure's order.", "At Au1 the isomer shift comes out as +1.48 mm/s.", "At Au2 the isomer shift comes out as +1.14 mm/s.", "At Au2 the asymmetry is so near 1 that the quadrupole splitting and Vzz have no sign.", "By Löwdin's projections in the DFT code, Au1's d orbitals hold 9.67 electrons, and dxy + dx²−y² − (dxz + dyz)/2 − dz² is −0.01, with z along the axis of Vzz; Au2's d orbitals hold 9.69 electrons, and dxy + dx²−y² − (dxz + dyz)/2 − dz² is +0.01, with z along the axis of Vzz. These counts move charge from anions to cations, so they compare only between sites with like neighbours, and to about 0.03 electron. A positive imbalance makes Vzz more positive, but uneven p orbitals, which aren't counted, often outweigh it.", "The isomer shift is against a source in Pt, from the density at the nucleus by a straight line that is fitted to the measured shifts of 12 sites. It misses those by nearly a fifth of their range, so the shift isn't given as a value."]}, "run_times": {"this_property": ["r²SCAN single point with electric field gradients (9 atoms, 2,880 k-points): 36 s on 16 vCPUs (Intel Xeon).", "r²SCAN single point with electric field gradients on a coarser k-mesh as a check (9 atoms, 1,296 k-points): 88 s on 4 vCPUs (Intel Xeon).", "r²SCAN single point (9 atoms, 675 k-points): 16 s on 16 vCPUs (AMD EPYC).", "Together these used 20 vCPU-minutes."]}}